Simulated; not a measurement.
{"series": "Ions by the loss of H from SiHMeₙCl, in the gas", "what_changes": "the number of Me ligands, n", "about": "These values are gathered from the members' own records, and the series may have further members that aren't given here. A pair of members is compared in the methods that have both. The methods disagree on it if two put it in opposite orders, each by more than any stated margin, and it's otherwise too close to tell if one is within that margin. Signs are counted likewise. A percentage is null where the mean size is within the margin. Agreement between methods doesn't show that they're right.", "quantities": [{"quantity": "the threshold at 0 K of dissociative attachment, with the electron on what is lost, in eV", "methods_and_checks": ["A threshold is the least energy that an electron has to bring for the parts at rest, with no barrier or resonance calculated, and a negative one means that the step gives out energy. Single points in PySCF, in a triple-zeta basis with diffuse functions (quadruple zeta for CCSD(T)), on ωB97X-D3(BJ) structures, with a shared spin–orbit shift and, unless the value is vertical, zero-point energy. A member may never have been made. Each ion has the lowest form that any start reached. Other isomers weren't searched for, and may lie lower. Thresholds of attachment aren't checked against measurements."], "members": [{"member": "e⁻ + SiHCl → SiCl + H⁻", "ωB97M-V": 2.38, "PBE0-D3(BJ)": 2.36, "r²SCAN-D4": 2.28, "B2GP-PLYP-D3(BJ)": 2.5, "CCSD(T)": 2.38}, {"member": "e⁻ + SiHMeCl → SiMeCl + H⁻", "ωB97M-V": 1.52, "PBE0-D3(BJ)": 1.92, "r²SCAN-D4": 1.98, "B2GP-PLYP-D3(BJ)": 1.92, "CCSD(T)": 1.69}, {"member": "e⁻ + SiHMe2Cl → SiMe2Cl + H⁻", "ωB97M-V": 3.25, "PBE0-D3(BJ)": 3.17, "r²SCAN-D4": 3.09, "B2GP-PLYP-D3(BJ)": 3.37, "CCSD(T)": 3.26}], "agreement": {"margin": 0.05, "all methods": {"on_each_member's_sign": {"agree": 3, "disagree": 0}, "on_each_pair's_order": {"agree": 3, "disagree": 0}}, "PBE0-D3(BJ) against ωB97M-V": {"on_each_member's_sign": {"agree": 3, "disagree": 0}, "on_each_pair's_order": {"agree": 3, "disagree": 0}, "mean_difference": 0.1, "mean_absolute_difference_as_percent_of_the_mean_size": 7.0, "mean_absolute_difference_in_changes_between_members_as_percent_of_their_mean_size": 27.7}, "r²SCAN-D4 against ωB97M-V": {"on_each_member's_sign": {"agree": 3, "disagree": 0}, "on_each_pair's_order": {"agree": 3, "disagree": 0}, "mean_difference": 0.0667, "mean_absolute_difference_as_percent_of_the_mean_size": 10.1, "mean_absolute_difference_in_changes_between_members_as_percent_of_their_mean_size": 35.8}, "B2GP-PLYP-D3(BJ) against ωB97M-V": {"on_each_member's_sign": {"agree": 3, "disagree": 0}, "on_each_pair's_order": {"agree": 3, "disagree": 0}, "mean_difference": 0.213, "mean_absolute_difference_as_percent_of_the_mean_size": 9.0, "mean_absolute_difference_in_changes_between_members_as_percent_of_their_mean_size": 16.2}, "CCSD(T) against ωB97M-V": {"on_each_member's_sign": {"agree": 3, "disagree": 0}, "on_each_pair's_order": {"agree": 3, "disagree": 0}, "mean_difference": 0.06, "mean_absolute_difference_as_percent_of_the_mean_size": 2.5, "mean_absolute_difference_in_changes_between_members_as_percent_of_their_mean_size": 9.8}}}, {"quantity": "the threshold at 0 K of dissociative ionisation, in eV", "methods_and_checks": ["A threshold is the least energy that an electron has to bring for the parts at rest, with no barrier or resonance calculated, and a negative one means that the step gives out energy. Single points in PySCF, in a triple-zeta basis with diffuse functions (quadruple zeta for CCSD(T)), on ωB97X-D3(BJ) structures, with a shared spin–orbit shift and, unless the value is vertical, zero-point energy. A member may never have been made. Each ion has the lowest form that any start reached. Other isomers weren't searched for, and may lie lower. The check that follows covers only the members that are marked as within it. On 16 measured thresholds of dissociative ionisation (of halomethanes, three hydrides and three carbonyls), ωB97M-V is off by a mean of 0.25 eV (2.1%), which passes the limit of 3% that was set beforehand, as do its trends."], "members": [{"member": "e⁻ + SiHCl → SiCl⁺ + H + 2 e⁻", "ωB97M-V": 10.26, "PBE0-D3(BJ)": 10.39, "r²SCAN-D4": 10.44, "B2GP-PLYP-D3(BJ)": 10.28, "CCSD(T)": 10.4}, {"member": "e⁻ + SiHMeCl → SiMeCl⁺ + H + 2 e⁻", "ωB97M-V": 10.86, "PBE0-D3(BJ)": 10.91, "r²SCAN-D4": 10.95, "B2GP-PLYP-D3(BJ)": 10.89, "CCSD(T)": 11.04}, {"member": "e⁻ + SiHMe2Cl → SiMe2Cl⁺ + H + 2 e⁻", "ωB97M-V": 10.58, "PBE0-D3(BJ)": 10.51, "r²SCAN-D4": 10.57, "B2GP-PLYP-D3(BJ)": 10.55, "CCSD(T)": 10.72}], "agreement": {"margin": 0.05, "all methods": {"on_each_member's_sign": {"agree": 3, "disagree": 0}, "on_each_pair's_order": {"agree": 3, "disagree": 0}}, "PBE0-D3(BJ) against ωB97M-V": {"on_each_member's_sign": {"agree": 3, "disagree": 0}, "on_each_pair's_order": {"agree": 3, "disagree": 0}, "mean_difference": 0.0367, "mean_absolute_difference_as_percent_of_the_mean_size": 0.8, "mean_absolute_difference_in_changes_between_members_as_percent_of_their_mean_size": 33.3}, "r²SCAN-D4 against ωB97M-V": {"on_each_member's_sign": {"agree": 3, "disagree": 0}, "on_each_pair's_order": {"agree": 3, "disagree": 0}, "mean_difference": 0.0867, "mean_absolute_difference_as_percent_of_the_mean_size": 0.9, "mean_absolute_difference_in_changes_between_members_as_percent_of_their_mean_size": 31.7}, "B2GP-PLYP-D3(BJ) against ωB97M-V": {"on_each_member's_sign": {"agree": 3, "disagree": 0}, "on_each_pair's_order": {"agree": 3, "disagree": 0}, "mean_difference": 0.00667, "mean_absolute_difference_as_percent_of_the_mean_size": 0.3, "mean_absolute_difference_in_changes_between_members_as_percent_of_their_mean_size": 10.0}, "CCSD(T) against ωB97M-V": {"on_each_member's_sign": {"agree": 3, "disagree": 0}, "on_each_pair's_order": {"agree": 3, "disagree": 0}, "mean_difference": 0.153, "mean_absolute_difference_as_percent_of_the_mean_size": 1.5, "mean_absolute_difference_in_changes_between_members_as_percent_of_their_mean_size": 6.7}}}, {"quantity": "the threshold at 0 K of dissociative attachment, with the electron on what remains, in eV", "methods_and_checks": ["A threshold is the least energy that an electron has to bring for the parts at rest, with no barrier or resonance calculated, and a negative one means that the step gives out energy. Single points in PySCF, in a triple-zeta basis with diffuse functions (quadruple zeta for CCSD(T)), on ωB97X-D3(BJ) structures, with a shared spin–orbit shift and, unless the value is vertical, zero-point energy. A member may never have been made. Each ion has the lowest form that any start reached. Other isomers weren't searched for, and may lie lower. Thresholds of attachment aren't checked against measurements."], "members": [{"member": "e⁻ + SiHCl → SiCl⁻ + H", "ωB97M-V": 2.03, "PBE0-D3(BJ)": 1.64, "r²SCAN-D4": 1.59, "B2GP-PLYP-D3(BJ)": 1.84, "CCSD(T)": 1.88}, {"member": "e⁻ + SiHMeCl → SiMeCl⁻ + H", "ωB97M-V": 1.57, "PBE0-D3(BJ)": 1.56, "r²SCAN-D4": 1.64, "B2GP-PLYP-D3(BJ)": 1.62, "CCSD(T)": 1.58}, {"member": "e⁻ + SiHMe2Cl → SiMe2Cl⁻ + H", "ωB97M-V": 2.41, "PBE0-D3(BJ)": 2.39, "r²SCAN-D4": 2.46, "B2GP-PLYP-D3(BJ)": 2.45, "CCSD(T)": 2.43}], "agreement": {"margin": 0.05, "all methods": {"on_each_member's_sign": {"agree": 3, "disagree": 0}, "on_each_pair's_order": {"agree": 2, "disagree": 0, "too_close_to_tell": 1}}, "PBE0-D3(BJ) against ωB97M-V": {"on_each_member's_sign": {"agree": 3, "disagree": 0}, "on_each_pair's_order": {"agree": 3, "disagree": 0}, "mean_difference": -0.14, "mean_absolute_difference_as_percent_of_the_mean_size": 7.0, "mean_absolute_difference_in_changes_between_members_as_percent_of_their_mean_size": 45.2}, "r²SCAN-D4 against ωB97M-V": {"on_each_member's_sign": {"agree": 3, "disagree": 0}, "on_each_pair's_order": {"agree": 2, "disagree": 0, "too_close_to_tell": 1}, "mean_difference": -0.107, "mean_absolute_difference_as_percent_of_the_mean_size": 9.3, "mean_absolute_difference_in_changes_between_members_as_percent_of_their_mean_size": 60.7}, "B2GP-PLYP-D3(BJ) against ωB97M-V": {"on_each_member's_sign": {"agree": 3, "disagree": 0}, "on_each_pair's_order": {"agree": 3, "disagree": 0}, "mean_difference": -0.0333, "mean_absolute_difference_as_percent_of_the_mean_size": 4.7, "mean_absolute_difference_in_changes_between_members_as_percent_of_their_mean_size": 28.6}, "CCSD(T) against ωB97M-V": {"on_each_member's_sign": {"agree": 3, "disagree": 0}, "on_each_pair's_order": {"agree": 3, "disagree": 0}, "mean_difference": -0.04, "mean_absolute_difference_as_percent_of_the_mean_size": 3.0, "mean_absolute_difference_in_changes_between_members_as_percent_of_their_mean_size": 20.2}}}]}